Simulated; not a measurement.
{"formula": "LaAg2Zn10", "space_group": "Fmmm", "property": "optical response and colour of a metal", "method": {"name": "r²SCAN", "program": "dft", "known_error": "In our tests on 21 metals, its reflectance near 633 nm missed the measured one by 4 percentage points in the median, but by 19 to 28 in copper, TiN and AuAl₂, and in an earlier test by 38 in VN."}, "notes": ["The spectrum is that of independent particles, without local fields or spin–orbit coupling. The free electrons' damping isn't calculated, but taken as 0.1 eV. The transitions between bands are smeared by 0.1 eV, and their lifetimes, which would smooth peaks and dips, are left out.", "A reflectance is a flat surface's at normal incidence, and the colour is that of its mirror reflection in daylight. They and ε are means over polarisations. The film is free-standing and has that mean ε, and the sunlight is AM1.5G. The sphere is far smaller than the wavelength, and a value for a range is a mean over photon energy. The dip is the lowest clear local minimum from 390 to 750 nm, and its place is only rough.", "r²SCAN misplaces the f levels of La, so the transitions from or to them are unreliable.", "The lowest plasmon is taken as the first energy at which ε₁ rises through zero with an ε₂ under 2, or under 5 if that zero is sharp. The strongest peak of energy loss can lie far higher. Over 8 eV ε₁ often grazes zero, so the plasmon can be many eV wide, and another zero could have counted. Its energy hasn't been tested against measurement."], "values": {"unscreened_plasma_energy_of_free_electrons_eV": 4.99, "least_unscreened_plasma_energy_over_polarisations_eV": 4.32, "polarisation_of_plasmon_and_onset": "along a", "lowest_plasmon_eV": 11.11, "interband_onset_eV": null, "reflectance_percent": {"450 nm": 68, "550 nm": 73, "633 nm": 69, "650 nm": 69}, "permittivity_at_633_nm": {"ε1": -14, "ε2": 29}, "dip_in_reflectance": {"wavelength_nm": 660, "reflectance_percent": 69}, "interband_ε2": {"0.5 eV": 130, "0.75 eV": 70, "1 eV": 43, "1.25 eV": 36, "1.5 eV": 31, "2 eV": 28, "3 eV": 10, "5 eV": 4.9}, "plasmonic_quality_−ε1/ε2_at_633_nm": 0.48, "colour_CIELAB": {"L*": 88, "a*": -3, "b*": 3, "C*": 5}, "sunlight_absorbed_by_an_opaque_piece_percent": 28, "daylight_through_a_10_nm_film_percent": 17, "width_of_hyperbolic_range_eV": 0.0, "absorption_of_a_small_sphere_in_water_um2_per_um3": {"400 to 700 nm": 14, "700 to 1350 nm": 3.4}, "mean_interband_ε2_from_800_to_2500_nm": 55}, "structure": {"cell": {"a": 5.242, "b": 12.776, "c": 12.834}, "sites": [["La", "4a", 0, 0, 0], ["Ag", "8e", 0.25, 0.25, 0], ["Zn", "8d", 0.25, 0, 0.25], ["Zn", "16m", 0, 0.1108, 0.3846], ["Zn", "16m", 0, 0.1774, 0.1805]], "relaxed_in": "r²SCAN", "starting_structure": "a calculated one from the Alexandria database"}, "ground_state": {"method": "r²SCAN", "program": "dft", "energy_above_hull_meV_per_atom": 72, "magnetic_order": "none"}, "notes_on_the_results": {"notes": ["The free electrons' plasma energy is 4.99 eV (5.8 along a, 4.7 along b and 4.3 along c). The plasmon is given for light polarised along a, where the crystal conducts best. With the transitions between bands, the lowest plasmon lies at 11.11 eV, where that polarisation's ε₁ rises through zero and ε₂, with the free electrons' part, is 1.1.", "For light polarised along a, the ε₂ of the transitions between bands is already over 1 at 0.3 eV, the lowest energy that is looked at, so no onset is given. A clear window, in which it stays under 1 just above the plasmon, is looked for only where the plasmon lies under 5 eV.", "The absorption of a small sphere of it in water has no strong, clear peak between 0.5 and 5 eV, but rises to 91 μm² per μm³ by 5 eV. The sphere's plasmon needs ε₁ near −3.5 and a small ε₂."]}, "run_times": {"this_property": ["r²SCAN single point with independent-particle optics (13 atoms, 375 k-points, 164 bands, k·p interpolation between the k-points): 4.9 min on 4 vCPUs (Intel Xeon)."]}}